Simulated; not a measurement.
{"formula": "TlAg2RhCl8", "space_group": "P2/m", "property": "relaxed structure and formation energy", "method": {"name": "r²SCAN+rVV10", "program": "dft"}, "notes": ["A learned potential took the relaxation's first steps, and DFT finished it. No distortion of lower symmetry was looked for, except any that an order of spins or orbitals brings, so the crystal may be unstable against one.", "The values with spin–orbit coupling rest on a further run, with no atom moved. All the others leave it out.", "The hull is built from a list of measured and predicted phases of these elements, in the same method. Most of those were relaxed by a learned potential and then loosely by DFT, which in a few left the potential's cell as it was.", "In our tests the cohesive energies of 22 transition metals missed by 0.4 eV per atom on average, and a compound carries its elements' errors in proportion.", "Without spin–orbit coupling, which lowers free atoms of Tl, Pb, Bi and Po, the cohesive energy is too high.", "A label such as Cl1 counts that element's sites, in the structure's order.", "The formation energy is relative to hcp Tl, fcc Ag, fcc Rh and Cl₂ molecules.", "Our list of phases has no other structure of this formula, so none was compared.", "r²SCAN+rVV10 puts Cu's and Ag's filled d levels too high, so such a compound's gap is typically 1 to 2 eV too narrow, and can close."], "caution": "Some of these results are doubtful; see the notes after them.", "values": {"formation_energy_eV_per_atom": -0.833, "energy_above_hull_meV_per_atom": 30, "cohesive_energy_eV_per_atom": 2.92, "band_gap_eV": 0.51, "gap_is_direct": true, "least_direct_gap_eV": 0.51, "density_g_per_cm3": 4.77, "volume_Å3_per_atom": 23.38, "magnetic_order": "none", "formation_energy_with_spin_orbit_eV_per_atom": -0.825, "band_gap_with_spin_orbit_eV": 0.52, "least_direct_gap_with_spin_orbit_eV": 0.52, "dimensions_of_bonding": 3, "is_polar": false, "nearest_neighbours_Å": {"Rh–Cl": 2.35, "Tl–Cl": 2.56, "Ag–Cl": 2.61}, "neighbours": {"Tl": "6 Cl (2 at 2.56 and 4 at 2.69 Å) [TlCl₆ octahedron, angles 75 to 105°]", "Ag": "6 Cl (2 at 2.61, 2 at 2.64 and 2 at 2.80 Å) [AgCl₆ octahedron, angles 80 to 94°]", "Rh": "6 Cl (4 at 2.35 and 2 at 2.36 Å) [RhCl₆ octahedron]", "Cl1": "1 Tl at 2.56 Å and 2 Ag at 2.64 Å", "Cl2": "1 Rh at 2.36 Å and 2 Ag at 2.61 Å", "Cl3": "1 Rh at 2.35 Å, 1 Tl at 2.69 Å and 1 Ag at 2.80 Å"}, "shortest_distances_of_other_pairs_Å": {"Ag–Ag": 3.58, "Tl–Rh": 3.81}, "lowest_mixture_of_other_formulas": [{"formula": "TlRhCl6", "space_group": "C2", "share_of_atoms": 0.667, "formation_energy_eV_per_atom": -0.959, "structure_is_by_analogy": true}, {"formula": "AgCl", "space_group": "Fm-3m", "share_of_atoms": 0.333, "formation_energy_eV_per_atom": -0.673, "structure_is_from": "the Materials Project"}], "energy_above_that_mixture_meV_per_atom": 30}, "structure": {"cell": {"a": 5.925, "b": 7.628, "c": 6.215, "beta": 92.55}, "sites": [["Tl", "1a", 0, 0, 0], ["Ag", "2l", 0.5, 0.2652, 0.5], ["Rh", "1b", 0, 0.5, 0], ["Cl", "2m", 0.2601, 0, 0.3392], ["Cl", "2n", 0.232, 0.5, 0.319], ["Cl", "4o", 0.2248, 0.2798, 0.855]], "relaxed_in": "r²SCAN+rVV10", "before_relaxation": {"source": "a calculated one from the Alexandria database", "space_group": "P2/m", "cell": {"a": 6.185, "b": 7.746, "c": 6.413, "beta": 95.87}, "sites": [["Tl", "1a", 0, 0, 0], ["Ag", "2l", 0.5, 0.2633, 0.5], ["Rh", "1b", 0, 0.5, 0], ["Cl", "2m", 0.262, 0, 0.3452], ["Cl", "2n", 0.2389, 0.5, 0.3195], ["Cl", "4o", 0.2106, 0.2815, 0.8624]]}}, "notes_on_the_results": {"notes": ["With a gap as narrow as this crystal's, r²SCAN+rVV10 can put the wrong valley lowest, as it does in Ge.", "Through its 6 Cl, Tl shares edges with 2 Rh, and corners with 8 Ag. Through its 6 Cl, Ag shares edges with 2 Ag, and corners with 4 Tl and 4 Rh. Through its 6 Cl, Rh shares edges with 2 Tl, and corners with 8 Ag.", "The crystal's strongest bonds, judged by their lengths, formed layers before its relaxation, and now form a three-dimensional network. A bond that joins them, Ag–Cl, has shortened from 3.08 to 2.80 Å.", "No lower state came from starting with parallel or opposed spins.", "The band gap is direct, at Γ.", "Spin–orbit coupling changes the gap by at most a third, and on average narrows the direct gaps by under a third of the least one, so the bands are taken not to be inverted by it."], "on_the_method": {"known_error": "On compounds with a large volume per atom in our tests, it missed measured formation enthalpies by 0.06 eV per atom and volumes by 1.7% on average. Its competing phases and elements may have used any of our builds. Put on one zero, their energies agreed within 0.13 meV per atom in nine of ten, but about one magnetic run in fifty ended in another state."}}, "run_times": {"relaxation_and_ground_state": ["The learned potential PET-MAD, first guess at the structure, which DFT may not use (12 atoms): 15 s on 4 vCPUs (AMD EPYC).", "r²SCAN+rVV10 single point, 4 runs (12 atoms): from 7 s (48 k-points, light settings) to 27 s (48 k-points, spin-polarised, light settings) on 4 vCPUs (Intel Xeon), summing to 61 s.", "r²SCAN+rVV10 single point, 2 runs (12 atoms): 8 s (144 k-points) and 16 s (192 k-points) on 16 vCPUs (Intel Xeon).", "r²SCAN+rVV10 relaxation (12 atoms, 72 k-points, 7 steps): 16 s on 16 vCPUs (Intel Xeon).", "r²SCAN+rVV10 single point with band energies, 2 runs (12 atoms, 90 k-points): 9 s (bands at 25 k-points) and 20 s (bands at 165 k-points) on 16 vCPUs (Intel Xeon).", "r²SCAN+rVV10+SOC single point with band energies, 2 runs (12 atoms, 48 k-points): 12 s (with a search for the band edges over many further k-points) and 18 s (bands at 12 k-points) on 16 vCPUs (Intel Xeon).", "Together these used 31 vCPU-minutes."]}}